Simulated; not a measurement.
{"material": "amorphous Si₈₂Ca₁₈ oxynitride with 73% N", "family": "silicate glasses and oxynitrides", "design": {"base": "Si", "second": "Ca", "second_percent": 18, "third": null, "third_percent": 0, "fourth": null, "fourth_percent": 0, "nitrogen": 73}, "nominal_atomic_percent": {"Ca": 7.71, "N": 41.71, "O": 15.43, "Si": 35.14}, "method": "One cell of this glass, which learned potentials quenched from the melt and DFT then relaxed. One cell's values scatter about the glass's. Springs kept the hot anions from pairing. So fast a quench leaves more disorder than a real glass has, and the composition may really crystallise or unmix. VASP then calculated the cells in r²SCAN+rVV10 at one k-point, without spin. A cell counts as relaxed if no force is over 0.15 eV/Å. A learned potential proposes how the ions follow a strain or a field, and directions in which it slides are pinned. That can leave one cell's modulus a fifth too high. The moduli are Voigt's averages, an upper bound. Neighbours are counted within 1.32 times the cation's usual distance to its three nearest anions, and their means are over the cations. The mean bond length averages each kind of bond's median. The formation energy is from the elements' crystals and molecules, whose runs had their own cutoff and k-meshes, with no correction. The electrons' responses are plain r²SCAN's. The spectrum is of independent electrons on a finer mesh, with the empty bands raised by HSE06's shift. Tauc's line is fitted where α is 30,000 to 200,000 per cm, and no gap is given where it ends well below the cells' lowest transitions. The index is at 633 nm, from ε∞ in a finite field, with that spectrum's dispersion.", "check_against_measurements": {"summary": "Against measurements on dense films and bulk glasses of oxides and oxynitrides, this method's mean error, and its root-mean-square error in a change, were: density 1% low and 5% (45 cases); Young's modulus 18% low and 21% (29 cases); index 1% high and 3% (34 cases); dielectric constant κ 3% low and 37% (76 cases); Tauc gap 13% low and 23% (31 cases, and 1 with no value). Over amorphous materials of all sorts, they were 1% high and 2% for 50 bond lengths, and 1% high and 13% for 53 coordination numbers. No formation energy or thermal conductivity was compared.", "properties": {"density": {"bar": "met", "least_change_taken_as_resolved": "12%"}, "Young's modulus": {"bar": "missed, with an error in a change of 21% (23% among films), against a bar of 11% and 64% for predicting no change", "least_change_taken_as_resolved": "26%"}, "refractive index": {"bar": "missed, with an error in a change of 4.1% among films, against a bar of 3.5% and 19% for predicting no change", "least_change_taken_as_resolved": "7%"}, "dielectric constant κ": {"bar": "missed, with an error in a change of 37% (45% among films), against a bar of 15% and 90% for predicting no change", "least_change_taken_as_resolved": "45%"}, "Tauc gap": {"bar": "missed, with an error in a change of 23%, against a bar of 9% and 39% for predicting no change", "least_change_taken_as_resolved": "26%"}, "mean bond length": {"bar": "missed, with an error in a change of 2.7% among films, against a bar of 2% and 22% for predicting no change", "least_change_taken_as_resolved": "4%"}, "mean coordination number": {"bar": "missed, with an error in a change of 13% (15% among films), against a bar of 10% and 69% for predicting no change", "least_change_taken_as_resolved": "17%"}}}, "atoms_in_the_cell": {"Ca": 8, "N": 42, "O": 15, "Si": 35}, "density_g_per_cm3": 2.908, "youngs_modulus_gpa": 154.754, "mean_coordination": 4.349, "mean_bond_length_angstrom": 1.915, "formation_energy_ev_per_atom": -1.678, "static_dielectric_constant": 9.412, "refractive_index": 1.901, "tauc_gap_ev": 5.05, "bulk_modulus_gpa": 109.851, "shear_modulus_gpa": 61.157, "electronic_dielectric_constant": 3.521, "hse06_gap_between_levels_at_gamma_ev": 4.416, "failures": [], "structure_from_the_learned_potential": {"cubic_cell_side_angstrom": 10.685, "positions_angstrom": {"Ca": [[0.425, 8.921, 10.56], [9.27, 9.696, 3.662], [9.502, 3.93, 7.88], [3.423, 9.882, 1.497], [9.482, 5.754, 2.393], [2.833, 2.578, 6.709], [6.009, 3.713, 7.365], [4.324, 10.087, 8.115]], "N": [[7.358, 5.979, 4.077], [0.052, 7.665, 3.527], [5.875, 10.268, 1.603], [2.914, 4.015, 1.418], [10.533, 0.743, 7.003], [7.969, 1.357, 2.455], [7.067, 6.152, 10.104], [1.725, 1.016, 5.14], [3.681, 2.612, 9.862], [6.72, 8.628, 10.244], [2.67, 8.923, 3.829], [7.421, 8.705, 4.741], [7.637, 3.59, 4.256], [0.387, 2.653, 3.979], [1.711, 6.909, 5.347], [9.133, 4.083, 10.055], [10.354, 2.207, 0.999], [5.157, 2.226, 1.631], [5.036, 4.801, 2.969], [6.592, 7.666, 7.435], [0.502, 5.131, 0.929], [6.278, 1.215, 4.154], [7.952, 1.848, 7.803], [1.286, 3.214, 9.772], [6.556, 3.164, 9.903], [1.621, 0.356, 10.608], [1.971, 0.806, 2.442], [8.995, 1.13, 5.158], [2.005, 9.47, 6.498], [0.423, 9.129, 8.342], [5.745, 0.722, 9.702], [2.401, 0.84, 8.148], [2.692, 6.577, 2.501], [9.896, 5.296, 5.033], [8.431, 9.725, 7.202], [8.101, 0.594, 10.522], [7.526, 4.628, 1.602], [4.183, 10.424, 4.83], [4.3, 5.576, 6.725], [10.247, 7.752, 6.42], [1.942, 6.704, 7.821], [5.121, 7.605, 3.573]], "O": [[4.916, 1.921, 6.464], [6.091, 10.325, 6.532], [0.059, 3.144, 6.262], [2.402, 7.988, 10.36], [3.309, 2.782, 3.74], [4.432, 8.185, 6.082], [1.948, 4.452, 5.876], [3.194, 5.409, 9.784], [10.121, 10.534, 1.573], [5.02, 6.882, 1.098], [7.79, 4.862, 6.735], [1.141, 4.952, 3.518], [7.408, 7.623, 2.07], [8.942, 7.684, 8.87], [4.294, 7.594, 8.625]], "Si": [[10.595, 6.863, 5.049], [9.035, 1.139, 1.163], [7.319, 1.637, 9.336], [4.143, 3.404, 2.446], [1.76, 5.14, 2.03], [6.789, 4.636, 3.072], [7.6, 4.492, 10.621], [9.606, 8.627, 7.71], [1.224, 8.015, 6.965], [6.618, 10.27, 0.085], [10.592, 3.723, 0.128], [1.895, 1.906, 3.654], [2.892, 6.932, 9.272], [8.185, 4.956, 5.19], [4.282, 8.711, 4.532], [6.537, 7.276, 0.666], [1.778, 7.485, 3.67], [1.143, 10.538, 7.6], [7.317, 7.496, 9.031], [7.112, 9.012, 6.368], [4.956, 7.072, 7.18], [2.625, 5.836, 6.431], [6.21, 1.007, 2.427], [7.871, 1.915, 4.101], [5.199, 2.219, 10.535], [0.545, 4.125, 4.864], [2.739, 3.972, 10.382], [2.483, 10.203, 5.039], [4.405, 6.394, 2.548], [6.852, 7.547, 3.69], [8.83, 0.701, 6.917], [5.383, 0.736, 5.484], [0.029, 1.667, 5.481], [0.811, 0.924, 1.279], [2.16, 1.624, 9.621]]}}, "structure_relaxed_by_dft": {"cubic_cell_side_angstrom": 10.677, "positions_angstrom": {"Ca": [[0.407, 8.866, 10.576], [9.288, 9.689, 3.66], [9.494, 3.867, 7.877], [3.404, 9.843, 1.466], [9.471, 5.748, 2.415], [2.815, 2.587, 6.677], [5.99, 3.712, 7.361], [4.307, 10.082, 8.057]], "N": [[7.362, 5.978, 4.082], [0.049, 7.666, 3.524], [5.855, 10.254, 1.61], [2.898, 4.01, 1.415], [10.529, 0.76, 7.02], [7.965, 1.348, 2.45], [7.067, 6.141, 10.097], [1.7, 0.995, 5.113], [3.672, 2.613, 9.853], [6.706, 8.614, 10.245], [2.673, 8.919, 3.825], [7.431, 8.712, 4.736], [7.642, 3.587, 4.259], [0.371, 2.658, 3.972], [1.71, 6.92, 5.351], [9.111, 4.057, 10.043], [10.345, 2.204, 0.994], [5.14, 2.222, 1.632], [5.025, 4.789, 2.98], [6.602, 7.662, 7.431], [0.481, 5.134, 0.93], [6.281, 1.224, 4.151], [7.942, 1.854, 7.798], [1.277, 3.217, 9.758], [6.54, 3.158, 9.908], [1.597, 0.342, 10.557], [1.978, 0.81, 2.405], [8.994, 1.127, 5.164], [2.003, 9.472, 6.5], [0.435, 9.119, 8.347], [5.724, 0.718, 9.7], [2.415, 0.854, 8.122], [2.687, 6.572, 2.5], [9.889, 5.292, 5.036], [8.428, 9.719, 7.217], [8.084, 0.589, 10.512], [7.515, 4.64, 1.607], [4.183, 10.428, 4.817], [4.316, 5.587, 6.713], [10.235, 7.745, 6.431], [1.959, 6.701, 7.82], [5.124, 7.595, 3.574]], "O": [[4.897, 1.924, 6.46], [6.102, 10.332, 6.522], [0.102, 3.148, 6.262], [2.406, 7.989, 10.368], [3.291, 2.771, 3.742], [4.452, 8.205, 6.082], [1.973, 4.47, 5.84], [3.209, 5.408, 9.78], [10.117, 10.51, 1.557], [5.021, 6.857, 1.099], [7.789, 4.845, 6.748], [1.124, 4.961, 3.508], [7.408, 7.618, 2.071], [8.945, 7.691, 8.897], [4.294, 7.614, 8.623]], "Si": [[10.583, 6.862, 5.059], [9.026, 1.136, 1.15], [7.304, 1.638, 9.332], [4.126, 3.396, 2.448], [1.751, 5.143, 2.022], [6.781, 4.629, 3.079], [7.586, 4.482, 10.619], [9.607, 8.624, 7.725], [1.228, 8.012, 6.966], [6.595, 10.258, 0.088], [10.576, 3.72, 0.122], [1.872, 1.894, 3.632], [2.901, 6.932, 9.27], [8.181, 4.952, 5.199], [4.294, 8.713, 4.52], [6.537, 7.258, 0.668], [1.776, 7.483, 3.67], [1.144, 10.535, 7.613], [7.316, 7.491, 9.034], [7.118, 9.01, 6.367], [4.968, 7.082, 7.179], [2.642, 5.845, 6.425], [6.197, 1.005, 2.426], [7.877, 1.911, 4.096], [5.18, 2.214, 10.527], [0.551, 4.128, 4.858], [2.73, 3.972, 10.37], [2.486, 10.192, 5.038], [4.401, 6.383, 2.55], [6.856, 7.548, 3.694], [8.827, 0.699, 6.922], [5.38, 0.745, 5.473], [0.035, 1.66, 5.481], [0.811, 0.92, 1.247], [2.162, 1.627, 9.599]]}}, "run_times": ["melt and quench on the learned potential PET-MAD-S 1.6 (with VASP's single points, to correct its pressure), 6 runs (98 to 101 atoms): 3,127 to 6,539 s each on 4 vCPUs (AMD EPYC, Intel Xeon).", "r²SCAN+rVV10 relaxation in VASP, 6 runs (98 to 101 atoms): 208 to 430 s each on 16 vCPUs (AMD EPYC, Intel Xeon).", "r²SCAN response to a field in VASP, 4 runs (100 to 101 atoms): 634 to 954 s each on 16 vCPUs (AMD EPYC, Intel Xeon).", "r²SCAN+rVV10 force constants in VASP, 4 runs (100 to 101 atoms): 380 to 786 s each on 16 vCPUs (AMD EPYC, Intel Xeon).", "r²SCAN+rVV10 elastic constants in VASP, 6 runs (98 to 101 atoms): 723 to 934 s each on 16 vCPUs (AMD EPYC).", "HSE06 levels in VASP, 4 runs (100 to 101 atoms): 120 to 195 s each on 16 vCPUs (AMD EPYC, Intel Xeon).", "r²SCAN optical spectrum in VASP, 4 runs (100 to 101 atoms): 455 to 483 s each on 16 vCPUs (AMD EPYC, Intel Xeon)."]}